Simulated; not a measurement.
{"formula": "LiAg2VO4", "space_group": "I-4", "property": "spin–orbit splittings at the band edges", "method": {"name": "r²SCAN with spin–orbit coupling", "program": "dft", "known_error": "In our tests on 11 semiconductors with no atom heavier than tellurium, r²SCAN's split-off energies were typically 5% under the measured ones (in Carrier and Wei, arXiv:cond-mat/0403409), while its gaps are usually too narrow, and its spin splittings have had only one test against measurement (Sakano et al., arXiv:1205.3005)."}, "notes": ["The bands, and so the gap, were made self-consistent with spin–orbit coupling, with no atom moved.", "Coordinates of k are in the reciprocal axes of the conventional cell.", "The remaining notes are on the crystal's structure and ground state.", "r²SCAN puts Cu's and Ag's filled d levels too high, so such a compound's gap is typically 0.8 to 1.5 eV too narrow, and can close."], "values": {"r²SCAN_gap_without_the_coupling_eV": 1.78, "r²SCAN_gap_with_the_coupling_eV": 1.74, "valence_top_at": "near k = (0.63, 0.12, 0)", "conduction_bottom_at": "Γ", "valence_spin_splitting_meV": 50, "conduction_spin_splitting_meV": 0, "conduction_spin_splitting_coefficient_α_eV_Å": "under 0.05"}, "structure": {"cell": {"a": 4.959, "c": 8.542}, "sites": [["Li", "2a", 0, 0, 0], ["Ag", "2b", 0, 0, 0.5], ["Ag", "2c", 0, 0.5, 0.25], ["V", "2d", 0, 0.5, 0.75], ["O", "8g", 0.1636, 0.268, 0.866]], "relaxed_in": "r²SCAN", "starting_structure": "a calculated one from the Alexandria database"}, "ground_state": {"method": "r²SCAN", "program": "dft", "energy_above_hull_meV_per_atom": 10, "magnetic_order": "none"}, "notes_on_the_results": {"notes": ["Without the coupling, neither edge is a threefold level that lies clear of the other bands, so no split-off energy is given.", "Spins at the valence edge: the band's two branches lie 50 meV apart. The edge is a valley away from the k-points at which time reversal makes them meet, so it has no linear coefficient. Of such points the band comes nearest to the edge at the zone-boundary point k = (0.5, 0, 0.5), 49 meV lower, near which its branches part by 2αk, with α of 0.10 eV Å roughly along [2 3 −2], under 0.05 roughly along [3 1 2], and next to nothing at right angles to both.", "Spins at the conduction edge: the band's two branches lie within 1 meV of each other. Near Γ they have no splitting that is linear in k, or one with a coefficient under 0.05 eV Å. The fit gives about 0.011, which is too small to be resolved here."]}, "run_times": {"this_property": ["r²SCAN+SOC single point with band energies (8 atoms, 5×5×5 k-mesh, with a search for the band edges over many further k-points): 9 s on 16 vCPUs (AMD EPYC)."]}}